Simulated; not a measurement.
{"molecule": "RuCpEt(CO)", "what": "How carbonyl(cyclopentadienyl)(ethyl)ruthenium ionises, takes up an electron and breaks into ions, in the gas", "formula": "C8H10ORu", "ligands": {"Cp": "cyclopentadienyl", "Et": "ethyl", "CO": "carbonyl"}, "about": "Each species is calculated as one molecule in vacuum, in its lowest form found. Molecules are chosen to fill series, and some have never been made.", "note": "RuCpEt(CO) has 1 further Ru–C contact at a bonding distance (2.25 Å) and 1 further Ru–H contact at a bonding distance (1.74 Å).", "series": ["The ions of RuCp(CO)X, in the gas", "The ions of RuCpEt(CO)ₙ, in the gas", "Ions by the loss of Cp from RuCp(CO)X, in the gas", "Ions by the loss of Cp from RuCpEt(CO)ₙ, in the gas", "Ions by the loss of X from RuCp(CO)X, in the gas", "Ions by the loss of Et from RuCpEt(CO)ₙ, in the gas", "Ions by the loss of CO from RuCp(CO)X, in the gas"], "method": {"program": "PySCF 2.15.1, with density fitting. Our own code converges most of its orbitals, by direct minimisation, moves the atoms, and does some of its sums in a faster order.", "structures": "Relaxed in ωB97X-D3(BJ) and def2-TZVP (def2-SVP on C and H past 12 atoms), with core potentials beyond Kr, and with diffuse s and p functions for an anion. Differences of its forces gave the harmonic vibrations. Hirshfeld's charges and spins rest on spherical, spin-restricted Hartree–Fock atoms in their ground configurations, with fractional fillings.", "search": "A neutral's shapes, conformers and spins were searched with the learned potential OrbMol-v2, and then with DFT. Each ion was relaxed in its likely spins, first in def2-SVP, from the neutral's structure, from forms that the potential proposed and, with up to 8 atoms, from stretched and bent ones. It's the lowest form that any start reached, even if its bonds changed. Other isomers weren't searched for, and may lie lower.", "energies": "Differences of single points on those structures, with all electrons and scalar relativity (X2C), in x2c-TZVPPall with diffuse s, p and d functions (on H, x2c-TZVPall with a diffuse s). Each electronic state is the lowest found in ωB97X-D3(BJ), and the other methods start from it. Open shells are unrestricted, and so is a singlet where that was found to lower it. The main method is ωB97M-V, whose VV10 term is added after convergence, and B2GP-PLYP is a double hybrid. Each species has the spin that is lowest in ωB97M-V, unless all three other functionals put another lower. PBE0, and r²SCAN more so, tend to spread a hole or an extra electron too widely, which makes such ions too stable. An anion counts only if it holds its electron, in ωB97M-V and at its own structure, since the energy of one that doesn't depends on the basis.", "shared_terms": "Every method's value includes the same spin–orbit shift, from two-component X2C with Boettger's screening, in a split-valence basis, with 30% exact and 70% non-collinear Slater exchange, whose spin part is scaled where a transition metal's spin would otherwise change. In tests that scaling itself lowered a state by up to 0.14 eV (2% of an ionisation energy), and which states had it isn't recorded. The shift can also miss much of a degenerate level's lowering, which matters most in small radicals of heavy metals. Adiabatic values and thresholds are for 0 K, with the same unscaled zero-point energies. Vertical ones have none. An affinity is positive where the anion lies below the neutral.", "neutrals_whose_search_was_refined_in_PBE0-D3(BJ)_in_dft": ["RuCpEt(CO)", "Cp", "RuCp(CO)", "C2H5", "CO"]}, "checks_against_measurements": ["On 24 measured vertical ionisation energies of transition metals' compounds (d⁰ and d¹⁰ halides and oxides, metallocenes and two carbonyls), ωB97M-V is off by a mean of 0.22 eV (2.3%), which passes the limit of 5% that was set beforehand, as do its trends. It had no case like this one, so this counts as unchecked.", "On 23 measured adiabatic ionisation energies of transition metals' compounds (small oxides, carbonyls, Cp compounds and three monofluorides), ωB97M-V is off by a mean of 0.22 eV (2.9%), which passes the limit of 5% that was set beforehand, as do its trends. It had no case like this one, so this counts as unchecked.", "On 36 measured adiabatic electron affinities of transition metals' compounds (mostly oxides and carbonyls, with only two halides), ωB97M-V is off by a mean of 0.20 eV (9.8%), which passes the limit of 12% that was set beforehand, as do its trends. It had no case like this one, so this counts as unchecked.", "On 14 measured vertical detachment energies (two thirds of them of metal halides' closed-shell anions), ωB97M-V is off by a mean of 0.13 eV (2.7%), but that is too few to judge. It gave no value for 1 more. Its mean signed error is -2.0%, and its largest is 0.22 eV. Its differences between related molecules are 17% off, and 5 of the 5 that are clearly not zero have the right sign. The other methods' mean errors are PBE0-D3(BJ) 11.1% on 14, r²SCAN-D4 15.0% on 14, B2GP-PLYP-D3(BJ) 5.4% on 14, CCSD(T) 1.2% on 14.", "On 16 measured thresholds of dissociative ionisation (of halomethanes, three hydrides and three carbonyls), ωB97M-V is off by a mean of 0.25 eV (2.1%), which passes the limit of 3% that was set beforehand, as do its trends. It had no case like this one, so this counts as unchecked.", "Vertical affinities and the other thresholds have no check of their own."], "check_of_the_search": "120 of these molecules, of up to 25 atoms, were drawn at random and calculated again from other starts, with twice the search. Of 63 main-group ones, 59 kept their ionisation energies and adiabatic affinity within 0.05 eV (about 0.5% of an ionisation energy), and in 1 a value changed by over 0.2 eV or only one search found the ion. Of 57 with a transition metal, 54 kept their ionisation energies and adiabatic affinity within 0.05 eV (about 0.5% of an ionisation energy), and in none a value changed by over 0.2 eV or only one search found the ion.", "check_in_a_second_code": "Psi4 1.11 repeated ωB97M-V's single points for 56 small molecules drawn at random, from its own first guess and with no search for the electronic state. Of 99 adiabatic ionisation energies and affinities, 88 agree within 0.02 eV (about 0.2% of an ionisation energy, or 1% of an affinity), and 9 differ by over 0.1 eV. In 8 of those Psi4's total energies are the higher, as they would be if it stopped in a higher state. The median difference is 0.3 meV. ", "doubts": ["Some of these results are doubtful; see the notes after them."], "ionisation": {"vertical_ionisation_energy": {"eV": {"ωB97M-V": 7.54, "PBE0-D3(BJ)": 7.48, "r²SCAN-D4": 7.46, "B2GP-PLYP-D3(BJ)": 7.69}, "agreement": "They agree on its sign, and span 0.23 eV (3% of ωB97M-V's).", "of_which_eV": {"spin–orbit": -0.02}}, "adiabatic_ionisation_energy": {"eV": {"ωB97M-V": 7.04, "PBE0-D3(BJ)": 7.03, "r²SCAN-D4": 7.03, "B2GP-PLYP-D3(BJ)": 7.17}, "agreement": "They agree on its sign, and span 0.14 eV (2% of ωB97M-V's).", "of_which_eV": {"zero-point": 0.04, "spin–orbit": 0.0}}, "the_ion's_relaxation_from_the_neutral's_structure_in_ωB97M-V_eV": -0.55, "the_orbital_that_is_emptied_in_ωB97M-V": {"percent_on": {"Ru 4d": 77, "C 2p": 14}, "rms_radius_Å": 1.4, "without_that_electron_it_is_a": "doublet"}}, "attachment": {"adiabatic_electron_affinity": {"the_ion_is": "rearranged", "eV": {"ωB97M-V": 0.69, "PBE0-D3(BJ)": 0.68, "r²SCAN-D4": 0.79, "B2GP-PLYP-D3(BJ)": 0.68}, "agreement": "They agree on its sign, and span 0.11 eV (16% of ωB97M-V's).", "of_which_eV": {"zero-point": 0.09, "spin–orbit": 0.0}}, "anion's_vertical_detachment_energy": {"the_ion_is": "rearranged", "eV": {"ωB97M-V": 1.71, "PBE0-D3(BJ)": 1.74, "r²SCAN-D4": 1.72, "B2GP-PLYP-D3(BJ)": 1.8}, "agreement": "They agree on its sign, and span 0.09 eV (5% of ωB97M-V's).", "of_which_eV": {"spin–orbit": -0.02}}, "the_extra_electron's_orbital_in_the_relaxed_anion_in_ωB97M-V": {"percent_on": {"Ru 4d": 60, "C 2p": 30}, "rms_radius_Å": 1.8, "without_that_electron_it_is_a": "singlet"}, "notes": ["At the neutral's structure, RuCpEt(CO)⁻ isn't bound in these calculations, so no vertical affinity is given.", "RuCpEt(CO)⁻ has 1 stretched or broken Ru–H bond (3.24 Å).", "A spectrum is unlikely to show the adiabatic value, since that form is so unlike the neutral, and a barrier may lie between them."]}, "breaking": {"a_threshold_is": "The least energy that an electron has to bring, for two parts at rest in their lowest forms. An ion can appear later than that, since no barrier or rate of breaking is calculated, and attachment happens only at the molecule's resonances, which aren't calculated either. A negative threshold means that the step gives out energy. To break a bond into neutrals or an ion pair, an electron usually has to excite the molecule first, which can take several eV more than the energy given. Only the breaks that are listed were calculated, and another, such as one within a ligand or the loss of H2 or HX, may need less.", "breaks": [{"parts": [{"species": "RuEt(CO)", "name": "carbonyl(ethyl)ruthenium", "spins": {"RuEt(CO)": "doublet", "RuEt(CO)⁺": "singlet", "RuEt(CO)⁻": "singlet"}, "in_ωB97M-V_eV": {"adiabatic ionisation energy, to RuEt(CO)⁺ (rearranged)": 6.94, "adiabatic electron affinity": 0.69}, "notes": ["RuEt(CO) has 1 further Ru–H contact at a bonding distance (1.97 Å).", "RuEt(CO)⁺ has 1 stretched or broken C–H bond (2.14 Å)."]}, {"species": "Cp", "name": "cyclopentadienyl radical", "spins": {"Cp": "doublet", "Cp⁺": "triplet", "Cp⁻": "singlet"}, "in_ωB97M-V_eV": {"adiabatic ionisation energy": 8.32, "adiabatic electron affinity": 1.78}}], "thresholds": [{"bond dissociation energy at 0 K": "RuCpEt(CO) → RuEt(CO) + Cp", "eV": {"ωB97M-V": 4.1, "PBE0-D3(BJ)": 4.01, "r²SCAN-D4": 3.98, "B2GP-PLYP-D3(BJ)": 4.42}, "agreement": "They agree on its sign, and span 0.44 eV (11% of ωB97M-V's).", "of_which_eV": {"zero-point": -0.21, "spin–orbit": -0.02}}, {"dissociative ionisation": "e⁻ + RuCpEt(CO) → RuEt(CO)⁺ (rearranged) + Cp + 2 e⁻", "eV": {"ωB97M-V": 11.04, "PBE0-D3(BJ)": 11.04, "r²SCAN-D4": 10.92, "B2GP-PLYP-D3(BJ)": 11.4}, "agreement": "They agree on its sign, and span 0.48 eV (4% of ωB97M-V's).", "of_which_eV": {"zero-point": -0.22, "spin–orbit": 0.0}, "dissociation_energy_of_RuCpEt(CO)⁺_into_these_in_ωB97M-V_eV": 4.0}, {"dissociative ionisation": "e⁻ + RuCpEt(CO) → RuEt(CO) + Cp⁺ + 2 e⁻", "eV": {"ωB97M-V": 12.42, "PBE0-D3(BJ)": 12.25, "r²SCAN-D4": 12.18, "B2GP-PLYP-D3(BJ)": 12.6}, "agreement": "They agree on its sign, and span 0.42 eV (3% of ωB97M-V's).", "of_which_eV": {"zero-point": -0.13, "spin–orbit": -0.02}, "dissociation_energy_of_RuCpEt(CO)⁺_into_these_in_ωB97M-V_eV": 5.38}, {"dissociative attachment": "e⁻ + RuCpEt(CO) → RuEt(CO)⁻ + Cp", "eV": {"ωB97M-V": 3.41, "PBE0-D3(BJ)": 3.25, "r²SCAN-D4": 3.04, "B2GP-PLYP-D3(BJ)": 3.13}, "agreement": "They agree on its sign, and span 0.37 eV (11% of ωB97M-V's).", "of_which_eV": {"zero-point": -0.25, "spin–orbit": -0.01}, "dissociation_energy_of_RuCpEt(CO)⁻_into_these_in_ωB97M-V_eV": 4.11}, {"dissociative attachment": "e⁻ + RuCpEt(CO) → RuEt(CO) + Cp⁻", "eV": {"ωB97M-V": 2.32, "PBE0-D3(BJ)": 2.28, "r²SCAN-D4": 2.29, "B2GP-PLYP-D3(BJ)": 2.58}, "agreement": "They agree on its sign, and span 0.30 eV (13% of ωB97M-V's).", "of_which_eV": {"zero-point": -0.21, "spin–orbit": -0.02}, "dissociation_energy_of_RuCpEt(CO)⁻_into_these_in_ωB97M-V_eV": 3.02}, {"ion pair": "e⁻ + RuCpEt(CO) → RuEt(CO)⁺ (rearranged) + Cp⁻ + e⁻", "eV": {"ωB97M-V": 9.26, "PBE0-D3(BJ)": 9.31, "r²SCAN-D4": 9.23, "B2GP-PLYP-D3(BJ)": 9.56}, "agreement": "They agree on its sign, and span 0.33 eV (4% of ωB97M-V's).", "of_which_eV": {"zero-point": -0.21, "spin–orbit": 0.0}}]}, {"parts": [{"species": "RuCp(CO)", "name": "carbonyl(cyclopentadienyl)ruthenium", "spins": {"RuCp(CO)": "doublet", "RuCp(CO)⁺": "singlet", "RuCp(CO)⁻": "triplet"}, "in_ωB97M-V_eV": {"adiabatic ionisation energy": 6.39, "adiabatic electron affinity": 1.09}}, {"species": "C2H5", "name": "ethyl radical", "spins": {"C2H5": "doublet", "C2H5⁺": "singlet", "C2H5⁻": "singlet"}, "in_ωB97M-V_eV": {"adiabatic ionisation energy": 7.99, "adiabatic electron affinity": -0.24}}], "thresholds": [{"bond dissociation energy at 0 K": "RuCpEt(CO) → RuCp(CO) + C2H5", "eV": {"ωB97M-V": 2.96, "PBE0-D3(BJ)": 2.92, "r²SCAN-D4": 2.85, "B2GP-PLYP-D3(BJ)": 3.19}, "agreement": "They agree on its sign, and span 0.34 eV (11% of ωB97M-V's).", "of_which_eV": {"zero-point": -0.18, "spin–orbit": -0.01}}, {"dissociative ionisation": "e⁻ + RuCpEt(CO) → RuCp(CO)⁺ + C2H5 + 2 e⁻", "eV": {"ωB97M-V": 9.35, "PBE0-D3(BJ)": 9.42, "r²SCAN-D4": 9.44, "B2GP-PLYP-D3(BJ)": 9.55}, "agreement": "They agree on its sign, and span 0.20 eV (2% of ωB97M-V's).", "of_which_eV": {"zero-point": -0.13, "spin–orbit": -0.01}, "dissociation_energy_of_RuCpEt(CO)⁺_into_these_in_ωB97M-V_eV": 2.3}, {"dissociative ionisation": "e⁻ + RuCpEt(CO) → RuCp(CO) + C2H5⁺ + 2 e⁻", "eV": {"ωB97M-V": 10.95, "PBE0-D3(BJ)": 11.08, "r²SCAN-D4": 11.14, "B2GP-PLYP-D3(BJ)": 11.28}, "agreement": "They agree on its sign, and span 0.33 eV (3% of ωB97M-V's).", "of_which_eV": {"zero-point": -0.14, "spin–orbit": -0.01}, "dissociation_energy_of_RuCpEt(CO)⁺_into_these_in_ωB97M-V_eV": 3.91}, {"dissociative attachment": "e⁻ + RuCpEt(CO) → RuCp(CO)⁻ + C2H5", "eV": {"ωB97M-V": 1.86, "PBE0-D3(BJ)": 1.71, "r²SCAN-D4": 1.52, "B2GP-PLYP-D3(BJ)": 1.79}, "agreement": "They agree on its sign, and span 0.34 eV (18% of ωB97M-V's).", "of_which_eV": {"zero-point": -0.23, "spin–orbit": -0.01}, "dissociation_energy_of_RuCpEt(CO)⁻_into_these_in_ωB97M-V_eV": 2.56}, {"dissociative attachment": "e⁻ + RuCpEt(CO) → RuCp(CO) + C2H5⁻", "eV": {"ωB97M-V": 3.2, "PBE0-D3(BJ)": 3.31, "r²SCAN-D4": 3.29, "B2GP-PLYP-D3(BJ)": 3.53}, "agreement": "They agree on its sign, and span 0.33 eV (10% of ωB97M-V's).", "of_which_eV": {"zero-point": -0.22, "spin–orbit": -0.01}, "dissociation_energy_of_RuCpEt(CO)⁻_into_these_in_ωB97M-V_eV": 3.89}, {"ion pair": "e⁻ + RuCpEt(CO) → RuCp(CO)⁺ + C2H5⁻ + e⁻", "eV": {"ωB97M-V": 9.59, "PBE0-D3(BJ)": 9.81, "r²SCAN-D4": 9.88, "B2GP-PLYP-D3(BJ)": 9.89}, "agreement": "They agree on its sign, and span 0.30 eV (3% of ωB97M-V's).", "of_which_eV": {"zero-point": -0.17, "spin–orbit": -0.01}}]}, {"parts": [{"species": "RuCpEt", "name": "(cyclopentadienyl)(ethyl)ruthenium", "spins": {"RuCpEt": "singlet", "RuCpEt⁺": "doublet", "RuCpEt⁻": "doublet"}, "in_ωB97M-V_eV": {"adiabatic ionisation energy": 6.51, "adiabatic electron affinity": 0.42}, "notes": ["RuCpEt has 1 further Ru–C contact at a bonding distance (2.30 Å) and 1 further Ru–H contact at a bonding distance (1.82 Å)."]}, {"species": "CO", "name": "carbon monoxide", "spins": {"CO": "singlet", "CO⁺": "doublet"}, "in_ωB97M-V_eV": {"adiabatic ionisation energy": 14.21}, "notes": ["No form of CO⁻ was found that holds its electron and lies less than 1 eV above CO, in ωB97X-D3(BJ) and without zero-point energy."]}], "thresholds": [{"bond dissociation energy at 0 K": "RuCpEt(CO) → RuCpEt + CO", "eV": {"ωB97M-V": 2.06, "PBE0-D3(BJ)": 2.39, "r²SCAN-D4": 2.58, "B2GP-PLYP-D3(BJ)": 2.47}, "agreement": "They agree on its sign, and span 0.52 eV (25% of ωB97M-V's).", "of_which_eV": {"zero-point": -0.13, "spin–orbit": -0.01}}, {"dissociative ionisation": "e⁻ + RuCpEt(CO) → RuCpEt⁺ + CO + 2 e⁻", "eV": {"ωB97M-V": 8.57, "PBE0-D3(BJ)": 8.83, "r²SCAN-D4": 8.97, "B2GP-PLYP-D3(BJ)": 9.02}, "agreement": "They agree on its sign, and span 0.45 eV (5% of ωB97M-V's).", "of_which_eV": {"zero-point": -0.09, "spin–orbit": -0.01}, "dissociation_energy_of_RuCpEt(CO)⁺_into_these_in_ωB97M-V_eV": 1.53}, {"dissociative ionisation": "e⁻ + RuCpEt(CO) → RuCpEt + CO⁺ + 2 e⁻", "eV": {"ωB97M-V": 16.27, "PBE0-D3(BJ)": 16.36, "r²SCAN-D4": 16.41, "B2GP-PLYP-D3(BJ)": 16.5}, "agreement": "They agree on its sign, and span 0.23 eV (1% of ωB97M-V's).", "of_which_eV": {"zero-point": -0.12, "spin–orbit": -0.01}, "dissociation_energy_of_RuCpEt(CO)⁺_into_these_in_ωB97M-V_eV": 9.23}, {"dissociative attachment": "e⁻ + RuCpEt(CO) → RuCpEt⁻ + CO", "eV": {"ωB97M-V": 1.63, "PBE0-D3(BJ)": 1.98, "r²SCAN-D4": 2.08, "B2GP-PLYP-D3(BJ)": 2.01}, "agreement": "They agree on its sign, and span 0.45 eV (28% of ωB97M-V's).", "of_which_eV": {"zero-point": -0.24, "spin–orbit": 0.0}, "dissociation_energy_of_RuCpEt(CO)⁻_into_these_in_ωB97M-V_eV": 2.33}, {"ion pair": "e⁻ + RuCpEt(CO) → RuCpEt⁻ + CO⁺ + e⁻", "eV": {"ωB97M-V": 15.85, "PBE0-D3(BJ)": 15.96, "r²SCAN-D4": 15.91, "B2GP-PLYP-D3(BJ)": 16.04}, "agreement": "They agree on its sign, and span 0.19 eV (1% of ωB97M-V's).", "of_which_eV": {"zero-point": -0.24, "spin–orbit": 0.0}}]}], "notes": ["In ωB97M-V the lowest dissociative ionisation here is e⁻ + RuCpEt(CO) → RuCpEt⁺ + CO + 2 e⁻, at 8.57 eV. It's the lowest in the other methods too.", "In ωB97M-V the lowest dissociative attachment here is e⁻ + RuCpEt(CO) → RuCpEt⁻ + CO, at 1.63 eV. Another is lower in PBE0-D3(BJ), r²SCAN-D4 and B2GP-PLYP-D3(BJ)."]}, "structures": [{"species": "RuCpEt(CO)", "spin": "singlet", "in_ωB97X-D3(BJ)": {"parts": [{"part": "Ru", "count": 1, "Hirshfeld_charge_e": 0.29}, {"part": "Cp", "count": 1, "distances_Å": {"Ru–C": [2.191, 2.214, 2.221, 2.234, 2.239]}, "Hirshfeld_charge_e": -0.07}, {"part": "Et", "count": 1, "distances_Å": {"Ru–C": 2.078}, "Hirshfeld_charge_e": -0.09}, {"part": "CO", "count": 1, "distances_Å": {"Ru–C": 1.859}, "Hirshfeld_charge_e": -0.13}], "angles_degrees": {"C–Ru–C": [91], "C–Ru–Cp": [128, 129]}, "zero_point_energy_eV": 4.325, "atoms_Å": "Ru 0.000 0.000 0.000; C 0.068 -1.713 1.401; C 0.589 -0.563 2.066; C 1.772 -0.144 1.360; C 1.969 -1.019 0.265; C 0.894 -1.981 0.271; H -0.822 -2.273 1.685; H 0.189 -0.109 2.972; H 2.411 0.697 1.627; H 2.782 -0.973 -0.458; H 0.767 -2.802 -0.433; C -1.352 1.777 0.288; C -2.018 0.460 0.189; H -1.351 2.250 1.279; H -1.601 2.507 -0.494; H -0.124 1.731 0.042; H -2.684 0.317 -0.669; H -2.458 0.080 1.118; C -0.132 0.012 -1.854; O -0.182 -0.037 -3.004"}}, {"species": "RuCpEt(CO)⁺", "spin": "doublet", "⟨S²⟩_in_ωB97M-V": 0.75, "spins_relaxed": ["doublet", "quartet"], "starts_relaxed": {"by the learned potential": 36, "by DFT": 3}, "in_ωB97X-D3(BJ)": {"parts": [{"part": "Ru", "count": 1, "Hirshfeld_charge_e": 0.46, "Hirshfeld_spin": 0.71}, {"part": "Cp", "count": 1, "distances_Å": {"Ru–C": [2.16, 2.172, 2.237, 2.262, 2.268]}, "Hirshfeld_charge_e": 0.3, "Hirshfeld_spin": 0.14}, {"part": "Et", "count": 1, "distances_Å": {"Ru–C": 2.079}, "Hirshfeld_charge_e": 0.16, "Hirshfeld_spin": 0.08}, {"part": "CO", "count": 1, "distances_Å": {"Ru–C": 1.925}, "Hirshfeld_charge_e": 0.08, "Hirshfeld_spin": 0.07}], "angles_degrees": {"C–Ru–C": [85], "C–Ru–Cp": [120, 127]}, "zero_point_energy_eV": 4.361, "atoms_Å": "Ru 0.000 0.000 0.000; C -0.199 -1.573 1.578; C 0.670 -0.568 2.091; C 1.819 -0.497 1.248; C 1.637 -1.416 0.175; C 0.376 -2.093 0.378; H -1.147 -1.882 2.017; H 0.499 0.027 2.989; H 2.666 0.179 1.378; H 2.345 -1.617 -0.629; H -0.027 -2.898 -0.236; C -1.776 1.472 0.299; C -2.077 0.062 -0.078; H -2.126 1.769 1.296; H -2.038 2.219 -0.462; H -0.616 1.683 0.439; H -2.547 -0.087 -1.056; H -2.568 -0.538 0.693; C -0.107 -0.025 -1.922; O -0.170 -0.119 -3.048"}}, {"species": "RuCpEt(CO)⁻", "spin": "doublet", "⟨S²⟩_in_ωB97M-V": 0.76, "starts_relaxed": {"by the learned potential": 32, "by DFT": 3}, "in_ωB97X-D3(BJ)": {"parts": [{"part": "Ru", "count": 1, "Hirshfeld_charge_e": 0.21, "Hirshfeld_spin": 0.79}, {"part": "Cp", "count": 1, "distances_Å": {"Ru–C": [2.279, 2.282, 2.299, 2.321, 2.324]}, "Hirshfeld_charge_e": -0.48, "Hirshfeld_spin": 0.11}, {"part": "Et", "count": 1, "distances_Å": {"Ru–C": 2.117}, "Hirshfeld_charge_e": -0.38, "Hirshfeld_spin": 0.05}, {"part": "CO", "count": 1, "distances_Å": {"Ru–C": 1.809}, "Hirshfeld_charge_e": -0.35, "Hirshfeld_spin": 0.05}], "angles_degrees": {"C–Ru–C": [92], "C–Ru–Cp": [132, 135]}, "zero_point_energy_eV": 4.238, "atoms_Å": "Ru 0.000 0.000 0.000; C -1.459 1.308 1.250; C -0.879 0.295 2.082; C 0.529 0.524 2.157; C 0.821 1.670 1.349; C -0.406 2.144 0.792; H -2.516 1.411 1.002; H -1.423 -0.504 2.586; H 1.242 -0.047 2.751; H 1.806 2.114 1.198; H -0.514 2.991 0.114; C 1.211 1.797 -2.223; C 0.861 0.336 -1.904; H 0.301 2.419 -2.287; H 1.845 2.245 -1.437; H 1.754 1.919 -3.185; H 0.266 -0.075 -2.741; H 1.799 -0.263 -1.900; C -0.752 -1.548 -0.558; O -1.290 -2.544 -0.881"}}], "notes_on_the_results": {"doubts": ["ωB97M-V lies 0.34 eV outside the other functionals' range for e⁻ + RuCpEt(CO) → RuCpEt⁻ + CO (and over 0.3 eV for 1 more threshold), so the main value is unsure. In smaller compounds of transition metals where it did so, CCSD(T) usually lay towards the others.", "The triplet of RuEt(CO)⁺ lies too close to its singlet to be sure of its spin.", "The triplet of RuEt(CO)⁻ lies too close to its singlet to be sure of its spin."]}, "run_times": ["ωB97X-D3(BJ) relaxations of a neutral species, with its vibrations, and its single points in four functionals and with spin–orbit coupling, and its ions at that structure, its Hartree–Fock orbitals and its dipole in small fields, in PySCF (20 atoms): 729 s on 16 vCPUs (AMD EPYC).", "search over the ions' shapes, conformers and spins, with the learned potential OrbMol-v2, 6 runs (7 to 20 atoms): 28 to 261 s each on 4 vCPUs (AMD EPYC).", "ωB97X-D3(BJ) relaxations of a cation, with its vibrations, and its single points in four functionals and with spin–orbit coupling, in PySCF (20 atoms): 807 s on 16 vCPUs (AMD EPYC).", "ωB97X-D3(BJ) relaxations of an anion, with its vibrations, and its single points in four functionals and with spin–orbit coupling, in PySCF (20 atoms): 1,355 s on 16 vCPUs (AMD EPYC).", "search over shapes, conformers and spins, with the learned potential OrbMol-v2, 2 runs (10 to 18 atoms): 83 to 160 s each on 4 vCPUs (AMD EPYC).", "ωB97X-D3(BJ) relaxations of a neutral species, with its vibrations, and its single points in four functionals and with spin–orbit coupling, and its ions at that structure, its Hartree–Fock orbitals and its dipole in small fields, in PySCF, 4 runs (2 to 10 atoms): 21 to 1,900 s each on 4 vCPUs (AMD EPYC).", "ωB97X-D3(BJ) relaxations of a cation, with its vibrations, and its single points in four functionals and with spin–orbit coupling, in PySCF, 4 runs (2 to 10 atoms): 26 to 1,791 s each on 4 vCPUs (AMD EPYC).", "ωB97X-D3(BJ) relaxations of an anion, with its vibrations, and its single points in four functionals and with spin–orbit coupling, in PySCF, 3 runs (7 to 10 atoms): 101 to 2,653 s each on 4 vCPUs (AMD EPYC, Intel Xeon).", "ωB97X-D3(BJ) relaxations of a neutral species, with its vibrations, and its single points in four functionals and with spin–orbit coupling, and its ions at that structure, its Hartree–Fock orbitals and its dipole in small fields, in PySCF, 2 runs (13 to 18 atoms): 1,457 to 2,284 s each on 8 vCPUs (AMD EPYC, Intel Xeon).", "ωB97X-D3(BJ) relaxations of a cation, with its vibrations, and its single points in four functionals and with spin–orbit coupling, in PySCF, 2 runs (13 to 18 atoms): 1,057 to 1,568 s each on 8 vCPUs (AMD EPYC, Intel Xeon).", "ωB97X-D3(BJ) relaxations of an anion, with its vibrations, and its single points in four functionals and with spin–orbit coupling, in PySCF, 2 runs (13 to 18 atoms): 1,922 to 2,615 s each on 8 vCPUs (AMD EPYC, Intel Xeon).", "ωB97X-D3(BJ) relaxations of an anion, in PySCF (2 atoms): 14 s on 4 vCPUs (AMD EPYC)."]}